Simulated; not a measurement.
{"step": "(CH3)3CNH2* → CH3C(CH2)(CH3)NH2* + H*", "face": "Pt(111)", "about": "Part of a network of reactions for the thermal atomic layer deposition of Pt on itself. The slab was cut from the crystal at rev-vdW-DF2's lattice (a = 3.954 Å), and is 6.8 Å thick, with its lowest 50% of atoms held. In rev-vdW-DF2's tests of this slab with Cl, CO and an adatom, a finer k-mesh than the energies' moved an energy of adsorption by up to 0.02 eV (1.5%), a wider cell (where the site was the same) by 0.03 eV (1.7%), and more held layers by 0.04 eV (2.7%), where the percentages are of those energies' mean size.", "method": "Plane-wave PAW DFT in our DFT code. rev-vdW-DF2 made the structures and vibrations, from starts that learned potentials proposed, and r²SCAN+rVV10, optB88-vdW and RPBE are single points on those structures. optB88-vdW is close kin to rev-vdW-DF2, so their agreement shows little, and RPBE has no dispersion, so it binds large fragments too weakly. A star marks what is adsorbed. Each fragment is alone in its cell on a clean face, where a film that grows is crowded and rough. Energies are electronic, with no zero-point energy unless they say so. The slab is Pt76, with its lowest 38 atoms held, in a cell of 1.29 nm² by 25 Å, with a dipole correction. Its k-mesh is 2×2 shifted for structures and 3×3 shifted for energies, which are extrapolated from a Gaussian smearing of 0.2 eV. Each energy had a search for lower electronic states. rev-vdW-DF2's also tested for a magnet, and the other methods have spin only where it found one. Wavenumbers are with the slab held still, so by the reduced mass the stretch of a bond to one of its atoms is too low, by up to about half where that atom is much the lighter. Reactants and products are each at their lowest found, and apart, from runs that aren't among those timed here. Free molecules and solids were relaxed in rev-vdW-DF2 too, in cells and meshes of their own, and each method has one cutoff for them and the slab. Atoms count as bonded within 1.22 times the sum of their covalent radii plus 0.1 Å, and hollows of different stacking aren't told apart.", "search": "The learned potential PET-MAD began 18 scans and 40 guesses with the bonds half made, and refined the lowest, which it also tried at 24 other places. Another learned potential climbed from 32 copies of the lowest tops. DFT tried 1 of the lowest paths, and a lower one may exist. Moves between sites and conformers are taken to be faster than the step. One calculator jumped between all these structures, which is the likely cause of any warning on its trajectory's energy.", "known_errors": ["Against 15 barriers of small molecules on Ru, Rh, Ir and NiAl, derived from measurements (three are those of functionals that match molecular beams, one of them RPBE), the mean absolute error was 0.41 eV (46% of the mean size) in rev-vdW-DF2, 0.50 (55%) in r²SCAN+rVV10, 0.35 (39%) in optB88-vdW and 0.16 (18%) in RPBE. On average rev-vdW-DF2 put the 7 from the gas 0.56 eV (77%) too low, the 5 splittings on the surface 0.29 eV (31%) too low and the 3 recombinations 0.28 eV (22%) too high. In rev-vdW-DF2, 29 differences between them of over 0.2 eV (0.87 on average) were 58% off, and 86% had the right sign. So rev-vdW-DF2 missed our pass mark (0.2 eV and 25%, with differences under 50% off and 85% right in sign). RPBE met it. Trends between faces are barely tested. No measured case had a halogen, a precursor or a large ligand, or was on Mo or a silicide.", "A random 162 steps were searched again on PET-MAD alone, about three times as hard and from another seed. In rev-vdW-DF2 its top was over 0.1 eV lower (about 14% of a typical barrier) in 24, and that much higher in 11. Only 10 of the lower ones were converged saddles that lead to the products, and those were at most 0.5 eV lower.", "As a test of the program alone, VASP made r²SCAN+rVV10 single points on the same structures for 1099 steps of smaller fragments without spin. Its barriers differed from our DFT code's by a mean 0.004 eV (0.6% of their mean size), and by at most 0.03."], "outcome": "The top is a saddle that was converged on DFT's forces, with a negative curvature along its mode. DFT relaxations from its two sides gave the structures before and after it. Those could stop at 0.05 eV/Å, so either may be a shelf and no true minimum.", "top_above_the_reactants_eV": {"rev-vdW-DF2": 0.84, "r²SCAN+rVV10": 0.76, "optB88-vdW": 0.96, "RPBE": 1.12, "range": "0.36 eV, 39% of their mean size (0.20 eV without RPBE)"}, "top_above_the_free_molecule_eV": {"rev-vdW-DF2": -0.72, "r²SCAN+rVV10": -1.07, "optB88-vdW": -0.65, "RPBE": 0.71, "range": "1.78 eV, 226% of their mean size (0.42 eV without RPBE)", "signs": "differ, but only by RPBE's"}, "reaction_energy_eV": {"rev-vdW-DF2": -0.07, "r²SCAN+rVV10": -0.24, "optB88-vdW": 0.04, "RPBE": 0.23, "range": "0.47 eV, 324% of their mean size (0.28 eV without RPBE)", "signs": "differ"}, "rates": {"about": "By transition-state theory, at kT/h over the highest in free energy of the top and the two sides, with no tunnelling, diffusion or count of equivalent paths. Where two fragments meet, a constant is per site, and is to be multiplied by both coverages. The adsorbate's atoms vibrate harmonically on a rigid slab, with imaginary modes and those under 50 cm⁻¹ raised to that, which understates the entropy of what is loosely bound.", "°C": [200, 300, 400], "forward": {"rev-vdW-DF2_zero_point_change_to_the_top_eV": -0.14, "rev-vdW-DF2_prefactor_over_the_top_at_300_°C_per_s": "1.4e+12", "log10_rate_constant_per_s": {"rev-vdW-DF2": [4.7, 6.0, 7.0], "r²SCAN+rVV10": [5.5, 6.7, 7.6], "optB88-vdW": [3.3, 4.9, 6.0], "RPBE": [1.6, 3.5, 4.8], "range": [3.9, 3.2, 2.8], "range_without_RPBE": [2.2, 1.8, 1.6]}}, "backward": {"rev-vdW-DF2_zero_point_change_to_the_top_eV": 0.01, "rev-vdW-DF2_prefactor_over_the_top_at_300_°C_per_s": "1.4e+13", "log10_rate_constant_per_s": {"rev-vdW-DF2": [3.3, 5.1, 6.3], "r²SCAN+rVV10": [2.4, 4.3, 5.7], "optB88-vdW": [3.2, 5.0, 6.2], "RPBE": [3.5, 5.2, 6.4], "range": [1.1, 0.9, 0.7], "range_without_RPBE": [0.9, 0.8, 0.6]}}, "from_the_gas": {"about": "Of an ideal gas that is trapped at every collision, and then either leaves or takes this step, on 15 sites a nm².", "collisions_per_site_and_s_at_10_Pa": [9400.0, 8600.0, 7900.0], "log10_chance_per_collision": {"rev-vdW-DF2": [0.0, 0.0, -0.1], "r²SCAN+rVV10": [0.0, 0.0, 0.0], "optB88-vdW": [0.0, 0.0, -0.2], "RPBE": [-12.1, -10.8, -9.9], "range": [12.1, 10.8, 9.9], "range_without_RPBE": [0.0, 0.0, 0.2]}}}, "in_rev-vdW-DF2": {"apart": {"(CH3)3CNH2*": "N to 1 Pt", "CH3C(CH2)(CH3)NH2*": "C to 1 Pt; N to 1 Pt", "H*": "H to 3 Pt"}, "along_the_path": {"before": {"eV_against_the_top_on_the_structures_mesh": -0.84, "parting_C10–H12_Å": 1.11, "bonded": "N to 1 Pt"}, "top": {"eV_against_the_top_on_the_structures_mesh": 0.0, "parting_C10–H12_Å": 1.51, "bonded": "C to 1 Pt; H to 1 Pt; N to 1 Pt"}, "after": {"eV_against_the_top_on_the_structures_mesh": -0.7, "parting_C10–H12_Å": 2.61, "bonded": "C to 1 Pt; H to 3 Pt; N to 1 Pt"}}, "at_the_top": {"bonds_to_the_slab_Å": {"C10–Pt(s)": [2.25], "H12–Pt(s)": [1.63], "N14–Pt(s)": [2.13]}, "own_bonds_Å": {"C1–C5": 1.52, "C5–C6": 1.54, "C5–C10": 1.53, "C5–N14": 1.51}, "bader_charge_e": 0.37, "bader_charges_e": {"C1": 0.0, "C5": 0.32, "C6": 0.01, "C10": -0.11, "N14": -0.9}, "work_function_eV": {"clean": 5.95, "with_it": 4.49}, "d_band_centre_of_the_bonded_atoms_when_clean_eV": -2.18, "largest_move_of_a_slab_atom_Å": 0.15, "wavenumbers_cm-1": "921i 66 80 95 140 202 228 244 283 348 362 404 417 535 594 652 737 761 885 897 933 983 1037 1073 1093 1126 1182 1215 1301 1348 1367 1388 1403 1422 1442 1450 1556 1911 2812 2937 2950 2966 2988 3006 3019 3024 3288 3366", "structure_Å": "C1 0.00 0.00 3.21; H2 0.23 0.48 2.24; H3 0.92 0.00 3.81; H4 -0.75 0.63 3.72; C5 -0.51 -1.42 3.02; C6 -0.88 -2.03 4.39; H7 0.01 -2.07 5.04; H8 -1.27 -3.05 4.28; H9 -1.64 -1.41 4.89; C10 0.52 -2.35 2.38; H11 1.44 -2.36 3.00; H12 1.40 -1.55 1.44; H13 0.17 -3.39 2.33; N14 -1.78 -1.39 2.21; H15 -2.28 -2.28 2.31; H16 -2.40 -0.65 2.58; Pt(s) 0.77 -2.30 0.14; Pt(s) -1.82 -1.13 0.09"}}, "notes": ["No barrier was sought between the gas and its adsorbed state."], "run_times": ["a search for a fragment's poses with the learned potential PET-MAD (92 atoms): 523 s on 16 vCPUs (Intel Xeon).", "a search for a step's saddles with the learned potential PET-MAD (92 atoms): 796 s on 16 vCPUs (Intel Xeon).", "rev-vdW-DF2 search for a saddle and its ends in our DFT code, with the learned potential PET-MAD choosing the steps (92 atoms): 891 s on 16 vCPUs (AMD EPYC).", "rev-vdW-DF2 relaxation of a slab in our DFT code (76 atoms): 85 s on 16 vCPUs (Intel Xeon).", "rev-vdW-DF2 single point on a slab in our DFT code, with a search for lower electronic states, 3 runs (76 to 92 atoms): 26 to 553 s each on 16 vCPUs (AMD EPYC).", "r²SCAN+rVV10 single point on a slab in our DFT code, with a search for lower electronic states, 2 runs (76 to 92 atoms): 201 to 245 s each on 16 vCPUs (AMD EPYC).", "optB88-vdW single point on a slab in our DFT code, with a search for lower electronic states, 2 runs (76 to 92 atoms): 106 to 197 s each on 16 vCPUs (AMD EPYC, Intel Xeon).", "RPBE single point on a slab in our DFT code, with a search for lower electronic states, 2 runs (76 to 92 atoms): 48 to 88 s each on 16 vCPUs (AMD EPYC, Intel Xeon).", "searches for saddles and their ends with a learned potential, and not DFT (92 atoms): 17 s on one shared H100.", "rev-vdW-DF2 force constants of an adsorbate by finite differences in our DFT code, 3 runs (92 atoms): 983 to 1,473 s each on 16 vCPUs (AMD EPYC, Intel Xeon)."]}